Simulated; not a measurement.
{"formula": "BaGa2Sb2", "space_group": "Pnma", "property": "spin–orbit splittings at the band edges", "method": {"name": "r²SCAN with spin–orbit coupling", "program": "dft", "known_error": "In our tests on 11 semiconductors with no atom heavier than tellurium, r²SCAN's split-off energies were typically 5% under the measured ones (in Carrier and Wei, arXiv:cond-mat/0403409), while its gaps are usually too narrow, and its spin splittings have had only one test against measurement (Sakano et al., arXiv:1205.3005)."}, "notes": ["The bands, and so the gap, were made self-consistent with spin–orbit coupling, with no atom moved.", "The crystal has an inversion, which with time reversal keeps every level twofold, so no band's spins are split.", "Coordinates of k are in the reciprocal axes of the conventional cell."], "caution": "The crystal's structure or ground state is in some doubt; see the notes after the results.", "structure": {"cell": {"a": 25.543, "b": 4.437, "c": 10.262}, "sites": [["Ba", "4c", 0.0382, 0.25, 0.2198], ["Ba", "4c", 0.2926, 0.25, 0.9492], ["Ga", "4c", 0.0349, 0.25, 0.6036], ["Ga", "4c", 0.0791, 0.25, 0.8214], ["Ga", "4c", 0.2848, 0.25, 0.2972], ["Ga", "4c", 0.3181, 0.25, 0.5314], ["Sb", "4c", 0.171, 0.25, 0.6995], ["Sb", "4c", 0.1857, 0.25, 0.1854], ["Sb", "4c", 0.4212, 0.25, 0.4725], ["Sb", "4c", 0.4302, 0.25, 0.9797]], "relaxed_in": "r²SCAN+rVV10", "starting_structure": "a measured one from the Crystallography Open Database"}, "values": {"r²SCAN_gap_without_the_coupling_eV": 0.25, "r²SCAN_gap_with_the_coupling_eV": 0.24, "valence_top_at": "near k = (0, 0.06, 0.21)", "conduction_bottom_at": "Γ", "valence_spin_splitting_meV": 0, "valence_spin_splitting_coefficient_α_eV_Å": 0, "conduction_spin_splitting_meV": 0, "conduction_spin_splitting_coefficient_α_eV_Å": 0}, "measured": ["Measured: band gap 0.35 eV (orthorhombic, approximate)."], "ground_state": {"method": "r²SCAN+rVV10", "program": "dft", "energy_above_hull_meV_per_atom": 0, "magnetic_order": "none"}, "notes_on_the_results": {"notes": ["Without the coupling, neither edge is a threefold level that lies clear of the other bands, so no split-off energy is given.", "The remaining notes are on the crystal's structure and ground state.", "Learned potentials relaxed some other structures of this formula and put them higher, and DFT didn't calculate them, so one may still be lower.", "The ground state's band edges weren't searched for again with spin–orbit coupling, so its gap with that may be too wide.", "In r²SCAN+rVV10, a gap as narrow as this crystal's is often half the real one, or less."]}, "run_times": {"this_property": ["r²SCAN single point (40 atoms, 15 k-points): 44 s on 4 vCPUs (AMD EPYC).", "r²SCAN single point (40 atoms, 36 k-points): 30 s on 16 vCPUs (AMD EPYC).", "r²SCAN single point with band energies, 4 runs (40 atoms, 20 k-points): from 34 s (bands at 8 k-points) to 64 s (bands at 35 k-points) on 16 vCPUs (AMD EPYC), summing to 3.6 min.", "r²SCAN+SOC single point with band energies (40 atoms, 18 k-points, with a search for the band edges over many further k-points): 2.4 min on 16 vCPUs (AMD EPYC).", "Together these used 1.8 vCPU-hours."]}}